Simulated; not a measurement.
{"title": "Diffusion of Ir through Zr, as an interstitial", "series": ["Guests in Zr, between the sites", "Ir in elemental metals, between the sites"], "method": "Plane-wave PAW DFT in our DFT code, in a neutral periodic cell of the ideal crystal, of fixed size, at 0 K, with no zero-point energy or spin–orbit coupling. The learned potential PET-MAD-S 1.6 proposed starting structures, and gives none of the values. r²SCAN relaxed them with quicker settings: a 2×2×2 k-mesh, a smearing of 0.2 eV, coarser grids, larger cores for a host's late metals, and plane waves that fade out around 390 eV. r²SCAN's energies are single points at those structures, on a 5×5×4 mesh (interpolated from a coarser one) with that cutoff at 570 eV and a search for lower electronic and magnetic states, and are extrapolated from a smearing of 0.1 eV to none. PBEsol, RPBE and optB86b-vdW gave single points on the coarse mesh, with spin only where r²SCAN has moments and with those structures stretched to each one's own lattice, and take r²SCAN's correction for the mesh.", "search": "The potential found 5 forms and tried 34 paths between them. r²SCAN then made 22 relaxations, screened the saddles that could matter by single points, and made 32 climbing-image elastic bands, from bent starts. No saddle's vibrations were calculated. The search lets the guest push out a host atom that stays near, but adds no other defect to the ideal crystal. This is diffusion through the perfect lattice, while in a real film grain boundaries are often much faster.", "definitions": "The migration barrier is the highest saddle of the lowest path found on which the guest can travel without end, over the defect's lowest form. The highest saddle over the guest's own element is the solution energy plus the barrier. The guest comes from face-centred cubic Ir. A relaxation volume is by how much the defect would swell the crystal at a fixed shape (which the bulk modulus also assumes), and directions are on the conventional cell's three axes.", "known_errors": "Against measurements, the main method's activation energies, by the lower of both routes, were 24% off on average (0.28 eV, and at worst 56% too low, for Ni in Zr) for 5 fast diffusers in Ti and Zr. Differences between guests in one host were off by 0.26 eV, which is 26% of their mean size, and 6 of the 6 over 0.3 eV had the right sign. That misses our mark for the values. The barrier wasn't checked apart from the other terms. In tests, a final mesh 1.6 times as dense moved 9 barriers by 0.01 eV on average (0.4% of their size, and 0.03 eV at most), and 21 vacancies' formation energies by 0.03 eV on average (1.4% of their size, and 0.13 eV at most). Cells of twice the size moved 14 barriers by 0.09 eV on average (3.0% of their size, and 0.39 eV at most), and 12 vacancies' formation energies by 0.07 eV on average (2.3% of their size, and 0.29 eV at most). VASP in our DFT code's place moved 7 barriers by 0.01 eV on average (0.3% of their size, and 0.02 eV at most), and 4 vacancies' formation energies by 0.01 eV on average (0.3% of their size, and 0.02 eV at most). The search can miss a lower path or form. Of 53 routes that a test searched again, twice as hard and with other potentials, 4 ended with a saddle or a resting form over 0.1 eV lower, and 2 with one that much higher, by up to 23% of the barrier. ", "doubts": ["Some of these results are doubtful; see the notes after them."], "host": {"name": "Zr", "structure": "hexagonal close-packed", "space_group": "P6_3/mmc (194)", "r²SCAN lattice constants, Å": [3.245, 3.245, 5.155], "r²SCAN bulk modulus, GPa": 95, "supercell": "96 sites, at least 12.98 Å from their images"}, "values": {"migration barrier, eV": {"r²SCAN": 0.25, "PBEsol": 0.33, "RPBE": 0.32, "optB86b-vdW": 0.33}, "solution energy, eV": {"r²SCAN": 0.09, "PBEsol": 0.28, "RPBE": 0.18, "optB86b-vdW": 0.22}, "highest saddle over the guest's own element, eV": {"r²SCAN": 0.34, "PBEsol": 0.61, "RPBE": 0.5, "optB86b-vdW": 0.55}, "highest saddle over the guest on a host's site, eV": {"r²SCAN": 1.07, "PBEsol": 1.21, "RPBE": 1.17, "optB86b-vdW": 1.24}, "directions": "That barrier is for travel in all three dimensions.", "agreement": "r²SCAN, PBEsol, RPBE and optB86b-vdW put the migration barrier from 0.25 to 0.33 eV, a spread of 32% of r²SCAN's value."}, "rates": {"about": "Each is log₁₀ of a rate in s⁻¹, as ν exp(−E/kT) with that functional's energy. ν is 1.3 THz, the frequency in a sine-shaped well of the limiting hop's r²SCAN height, length and mass. That leaves out the entropy and the number of equivalent hops, which can add two or more decades, and an error of 0.1 eV is 0.75 decades at 400 °C. Where the barrier is under a few kT, this law doesn't hold.", "one interstitial's passages over the highest saddle": {"100 °C": {"r²SCAN": 8.7, "PBEsol": 7.6, "RPBE": 7.9, "optB86b-vdW": 7.6}, "400 °C": {"r²SCAN": 10.2, "PBEsol": 9.6, "RPBE": 9.8, "optB86b-vdW": 9.6}, "800 °C": {"r²SCAN": 10.9, "PBEsol": 10.5, "RPBE": 10.6, "optB86b-vdW": 10.6}}}, "the lowest form, in r²SCAN": {"form": "The guest lies off the sites, 1.88 Å from the nearest.", "guest's nearest atoms' distances, Å": {"Zr": [2.54, 2.54, 2.55, 2.61, 2.61, 2.74, 3.25]}, "guest's moment, μB": 0.0, "relaxation volume, Å³": 20.9, "atoms around the guest (x y z from it, Å)": "Zr -1.81 -0.47 -1.72; Zr 0.03 -1.79 1.81; Zr 1.83 -0.46 -1.71; Zr -1.66 1.46 1.39; Zr 1.68 1.45 1.38; Zr 0.02 2.34 -1.42; Zr 0.01 -3.05 -1.12; Zr -3.06 -1.41 1.10"}, "the highest saddle, in r²SCAN": {"on a hop in which": "the guest moves 1.7 Å and an atom of Zr moves 1.24 Å", "guest's nearest atoms' distances, Å": {"Zr": [2.48, 2.52, 2.6, 2.66, 2.76, 3.13]}, "guest's moment, μB": 0.0, "relaxation volume, Å³": 19.1, "atoms around the guest (x y z from it, Å)": "Zr 2.12 0.50 1.18; Zr -2.42 0.40 0.56; Zr -0.59 -2.46 0.60; Zr -0.51 1.46 -2.17; Zr 1.16 -1.40 -2.08; Zr -0.34 3.08 0.45; Zr -2.10 -1.42 -2.01; Zr -0.43 1.34 3.04"}, "path": {"about": "Energies here are r²SCAN's with the quicker settings, over form A, which is the lowest with the final ones. These hops can be repeated without end, and each round advances the guest by 3.24 Å along [1 0 0] on average.", "forms": {"A": {"energy, eV": 0.0, "form": "The guest lies off the sites, 1.88 Å from the nearest."}, "B": {"energy, eV": 0.06, "form": "The guest lies off the sites, 1.26 Å from the nearest. Empty or shared site: Zr (1.3 Å from the guest). An atom of Zr lies off the sites, 2.51 Å from the guest."}}, "hops": [{"from": "A", "to": "B", "in which": "the guest moves 1.7 Å and an atom of Zr moves 1.24 Å", "top, eV": 0.26}, {"from": "B", "to": "A", "in which": "the guest moves 1.7 Å and an atom of Zr moves 1.24 Å", "top, eV": 0.26}]}, "notes_on_the_results": {"doubts": ["The search stopped with hops still untried that might give a lower path."]}, "run_times": ["r²SCAN relaxation of the perfect supercell, in our DFT code (96 atoms): 91 s on 16 vCPUs (AMD EPYC).", "r²SCAN single points at the full cutoff, on the fine mesh with a search for lower electronic states, and on the coarse mesh, in our DFT code, 5 runs (96 to 97 atoms): 46 to 52 s each on one H100.", "single points in PBEsol, RPBE, optB86b-vdW, in our DFT code, 2 runs (96 to 97 atoms): 16 to 38 s each on one H100.", "relaxations of a reference crystal or molecule in each functional, in our DFT code, 4 runs (1 to 2 atoms): 8 to 30 s each on 8 vCPUs (AMD EPYC, Intel Xeon).", "a search for forms and paths with the learned potential PET-MAD-S 1.6, which only proposes structures (97 atoms): 528 s on 8 vCPUs (AMD EPYC).", "a stretch of the search for the lowest path, which is many r²SCAN relaxations and elastic bands, in our DFT code (97 atoms): 1,818 s on one H100."]}